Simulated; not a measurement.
{"reaction": "Zn(NH2)(NMe2) → Zn(NH2) + NMe2", "what": "Loss of NMe2 from amido(dimethylamido)zinc as a radical, in the gas", "ligands": {"NH2": "amido", "NMe2": "dimethylamido"}, "about": "Each species is calculated as one uncharged molecule in vacuum, in its lowest form found, whatever its form in a real solid, liquid or vapour. Molecules are chosen to fill series, and some have never been made.", "series": ["Loss of X from Zn(NH2)X as a radical, in the gas", "Loss of NMe2 from Zn(NMe2)Z as a radical, in the gas"], "method": {"program": "The DFT code, in Gaussian basis sets, with all electrons and scalar relativity (X2C).", "structures": "Shapes, conformers and spins were searched with the learned potential OrbMol-v2. The lowest few of each spin were then relaxed in PBE0-D3(BJ), which also gave the harmonic vibrations. That used x2c-TZVPPall on C and H, and the energies' basis on other atoms.", "energies": "Single points on those structures, each with a search for lower electronic states, in x2c-TZVPPall (quadruple zeta from K on) with added diffuse functions, and with no counterpoise correction. Open shells are unrestricted, and so is a singlet where that lowers it. Each species has the spin that is lowest in ωB97M-V, which is the main method. ωB97M(2) is a double hybrid.", "CCSD(T)": "On restricted Hartree–Fock orbitals, in x2c-TZVPPall, plus MP2's change on going to x2c-QZVPPall with added diffuse functions. Hf to Hg instead have cc-pwCVTZ-PP and cc-pwCVQZ-PP, with core potentials. The valence is correlated, with any shells just under it, and the rest is frozen. It isn't extrapolated to a complete basis.", "thermal_terms": "An ideal gas at 1 bar, of rigid rotors with PBE0-D3(BJ)'s unscaled harmonic vibrations. The entropy of modes under about 100 cm⁻¹ is damped by Grimme's formula. Only one conformer counts, so entropies and free energies of floppy molecules are rough. All the methods share these terms, and the spin–orbit shift.", "charges_and_bond_orders": "Intrinsic charges and spin populations come from the DFT code's own form of intrinsic atomic orbitals, and bond orders are Wiberg–Mayer indices in similar orbitals.", "spin_orbit_coupling": "Only degenerate radicals' first-order lowering is counted, from their PBE0 orbitals, or for a free atom from the DFT code's built-in PBE atom."}, "check_against_measurements": "This reaction counts as unchecked, as the check had too few cases like it. On 36 measured main-group bond enthalpies (nearly all to H, halogens or alkyls, and none of them to Ga or In), ωB97M-V is off by a mean of 10 kJ/mol (3.1%), and passes the marks that were set beforehand.", "check_of_the_search": "Of 139 random reactions that were searched again, with 2.5 times the effort and other random starts, 0 of 263 species and 2 of 32 saddles came out over 4 kJ/mol lower. The largest fall in a barrier was 41 kJ/mol (13%). The reaction enthalpies moved by a mean of 0.1 kJ/mol (0.04%). That leaves out 1 whose repeat hadn't ended.", "products_less_reactants": {"enthalpy_at_298_K_kJ_per_mol": {"ωB97M-V": 289.2, "PBE0-D3(BJ)": 273.5, "r²SCAN-D4": 266.6, "ωB97M(2)": 299.6, "CCSD(T)": 310.4}, "agreement": "The 5 values agree on its sign. They span 44 kJ/mol, or 15% of ωB97M-V's.", "its_parts_kJ_per_mol": {"ωB97M-V electronic energy": 301.3, "spin–orbit shift": 0.0, "PBE0-D3(BJ) zero-point energy": -13.9, "heating to 298 K": 1.8}, "PBE0-D3(BJ)_entropy_at_298_K_J_per_mol_K": 170, "ωB97M-V_Gibbs_energy_at_1_bar_kJ_per_mol": {"298 K": 239, "500 K": 204, "700 K": 170}, "D3(BJ)_dispersion's_part_of_PBE0's_value_kJ_per_mol": 7.0}, "the_broken_bond_in_PBE0-D3(BJ)": {"ligand": "NMe2", "distances_Å": {"Zn–N": 1.791}, "bond_order": 0.52, "relaxed_force_constant_N_per_m": 366, "ligand's_intrinsic_charge_e": -0.68, "ligand's_Bader_charge_e": -0.54, "electronic_energy_to_part_the_unrelaxed_fragments_kJ_per_mol": 291, "their_relaxation_afterwards_kJ_per_mol": {"the rest": -5, "the ligand": -1}}, "ceilings_on_the_rate": {"method": "A rough ceiling, as no path was searched: the equilibrium constant, times the rate at which the two products would rejoin if every collision of hard spheres 5 Å across did so, and at most kT/h. A barrier to rejoining, a change of spin or the need to line up makes the real rate lower, perhaps by powers of ten. It's the forward rate alone, in the high-pressure limit, so a small molecule at a reactor's pressure can be far slower, and a surface far faster. The rates aren't checked against measurements, and an error of 10 kJ/mol changes one 8-fold at 300 °C. The methods share their entropies, whose error can be tenfold too, and isn't in the spread.", "200 °C": {"log10_of_the_rate_per_s": {"ωB97M-V": -13.2, "PBE0-D3(BJ)": -11.4, "r²SCAN-D4": -10.7, "ωB97M(2)": -14.3, "CCSD(T)": -15.5}, "spread_across_methods_in_powers_of_ten": 4.8, "in_ωB97M-V": {"set_by": "the products' parting", "ΔH_kJ_per_mol": 288, "log10_of_the_prefactor_of_exp(−ΔH/RT)_per_s": 18.6}}, "300 °C": {"log10_of_the_rate_per_s": {"ωB97M-V": -7.6, "PBE0-D3(BJ)": -6.2, "r²SCAN-D4": -5.6, "ωB97M(2)": -8.6, "CCSD(T)": -9.6}, "spread_across_methods_in_powers_of_ten": 4.0, "in_ωB97M-V": {"set_by": "the products' parting", "ΔH_kJ_per_mol": 287, "log10_of_the_prefactor_of_exp(−ΔH/RT)_per_s": 18.5}}, "400 °C": {"log10_of_the_rate_per_s": {"ωB97M-V": -3.8, "PBE0-D3(BJ)": -2.5, "r²SCAN-D4": -2.0, "ωB97M(2)": -4.6, "CCSD(T)": -5.4}, "spread_across_methods_in_powers_of_ten": 3.4, "in_ωB97M-V": {"set_by": "the products' parting", "ΔH_kJ_per_mol": 285, "log10_of_the_prefactor_of_exp(−ΔH/RT)_per_s": 18.4}}}, "species": [{"species": "Zn(NH2)(NMe2)", "name": "amido(dimethylamido)zinc", "formula": "C2H8N2Zn", "spin": "singlet", "starts_relaxed": {"by the learned potential": 32, "by DFT, until clearly higher": 1}, "in_PBE0-D3(BJ)": {"bonds_to_the_centre": [{"ligand": "NH2", "count": 1, "distances_Å": {"Zn–N": 1.797}, "bond_order": 0.58, "relaxed_force_constant_N_per_m": 308, "ligand's_intrinsic_charge_e": -0.66}, {"ligand": "NMe2", "count": 1, "distances_Å": {"Zn–N": 1.791}, "bond_order": 0.52, "relaxed_force_constant_N_per_m": 366, "ligand's_intrinsic_charge_e": -0.68}], "angles_degrees": {"N–Zn–N": [176]}, "centre's_charge_e": {"intrinsic": 1.34, "Bader": 1.06}, "dipole_moment_D": 0.84, "highest_filled_level_eV": -5.7, "orbital_gap_eV": 5.11, "zero_point_energy_kJ_per_mol": 279.0, "entropy_at_298_K_J_per_mol_K": 368, "strongest_harmonic_infrared_bands_[cm⁻¹,km/mol]": [[406, 125], [1023, 97], [1242, 64], [2953, 266], [2974, 137]], "atoms_Å": "Zn 0.000 0.000 0.000; N -1.496 -0.974 -0.207; H -1.422 -1.976 -0.117; H -2.326 -0.673 0.282; C 2.246 1.210 1.277; N 1.485 0.997 0.076; C 2.032 1.701 -1.052; H 3.289 0.876 1.165; H 2.282 2.275 1.558; H 1.819 0.665 2.122; H 1.445 1.524 -1.955; H 2.057 2.790 -0.885; H 3.066 1.388 -1.266"}}, {"species": "Zn(NH2)", "name": "amidozinc", "formula": "H2NZn", "spin": "doublet", "⟨S²⟩_in_ωB97M-V": 0.756, "starts_relaxed": {"by the learned potential": 16, "by DFT, until clearly higher": 3}, "in_PBE0-D3(BJ)": {"bonds_to_the_centre": [{"ligand": "NH2", "count": 1, "distances_Å": {"Zn–N": 1.881}, "bond_order": 0.61, "relaxed_force_constant_N_per_m": 188, "ligand's_intrinsic_charge_e": -0.69}], "centre's_charge_e": {"intrinsic": 0.69, "Bader": 0.48}, "centre's_intrinsic_spin_population": 0.68, "dipole_moment_D": 1.08, "highest_filled_level_eV": -5.71, "orbital_gap_eV": 3.07, "zero_point_energy_kJ_per_mol": 62.3, "entropy_at_298_K_J_per_mol_K": 259, "strongest_harmonic_infrared_bands_[cm⁻¹,km/mol]": [[495, 58], [606, 28], [1532, 21], [3492, 6], [3589, 6]], "atoms_Å": "Zn 0.000 0.000 0.000; N -0.374 -0.900 1.609; H -0.324 -1.907 1.485; H 0.312 -0.673 2.324"}}, {"species": "NMe2", "name": "dimethylaminyl radical", "formula": "C2H6N", "smiles": "C[N]C", "spin": "doublet", "⟨S²⟩_in_ωB97M-V": 0.754}], "run_times": ["search over shapes, conformers and spins, with the learned potential OrbMol-v2, 3 runs (4 to 13 atoms): 11 to 38 s each on 4 vCPUs (AMD EPYC, Intel Xeon).", "PBE0-D3(BJ) relaxations and vibrations, in the DFT code, 3 runs (4 to 13 atoms): 16 to 114 s each on 4 vCPUs (AMD EPYC).", "single points in four functionals, with PBE0's charges and bond orders, in the DFT code, 3 runs (4 to 13 atoms): 31 to 92 s each on 4 vCPUs (AMD EPYC).", "CCSD(T) in a triple-zeta basis, and MP2 in a quadruple-zeta one, in the DFT code (13 atoms): 73 s on 16 vCPUs (AMD EPYC).", "CCSD(T) in a triple-zeta basis, and MP2 in a quadruple-zeta one, in the DFT code (4 atoms): 28 s on 4 vCPUs (AMD EPYC).", "CCSD(T) in a triple-zeta basis, and MP2 in a quadruple-zeta one, in the DFT code (9 atoms): 28 s on 8 vCPUs (AMD EPYC).", "PBE0-D3(BJ) single points of the two unrelaxed fragments, in the DFT code (4 atoms): 6 s on 4 vCPUs (AMD EPYC)."]}